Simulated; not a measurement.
{"formula": "Ni2FeO2(BO3)", "space_group": "Pbam", "property": "electric field gradients and quadrupole couplings", "method": {"name": "r²SCAN+U (U = 2.4 eV on Ni and 2.5 eV on Fe)", "program": "our DFT code", "known_error": "In our tests on 74 crystals, none a known magnet or with a U, 83 quadrupole couplings lay typically 10% from the measured ones, but small ones can be far off, and in four salts with nearly degenerate d orbitals Fe's Mössbauer splittings were mostly 1.6 to 3 times too large."}, "notes": ["The gradients are for atoms at rest. Vzz is the tensor's principal value of largest size. A coupling is the size of eQVzz/h, for the isotope's tabulated quadrupole moment Q (Stone, IAEA, INDC(NDS)-0833, 2021). A site's number counts its element's sites in the structure's order.", "The gradients are those of the magnetic state, whose order, uneven filling of the orbitals or slight distortion can give a site a gradient or an asymmetry that the structure's symmetry forbids. Where it makes a site's atoms differ, the largest is given. An NQR line leaves out the hyperfine field of that order, which would split it.", "The remaining notes are on the crystal's structure and ground state.", "In our tests on oxides, the gap in r²SCAN with a U missed measured ones by 0.5 eV on average, and was about as often too wide as too narrow.", "r²SCAN+U can choose the wrong magnetic order, or give one to a crystal that really has none."], "caution": "Some of these results are doubtful; see the notes after them.", "structure": {"cell": {"a": 9.234, "b": 12.253, "c": 3.001}, "sites": [["Ni", "2a", 0, 0, 0], ["Ni", "2d", 0, 0.5, 0.5], ["Ni", "4g", -0.0004, 0.2827, 0], ["Fe", "4h", 0.2385, 0.8857, 0.5], ["B", "4h", 0.2264, 0.14, 0.5], ["O", "4g", 0.1063, 0.8558, 0], ["O", "4g", 0.1168, 0.4235, 0], ["O", "4h", 0.1247, 0.641, 0.5], ["O", "4h", 0.1513, 0.2376, 0.5], ["O", "4h", 0.1502, 0.0426, 0.5]], "relaxed_in": "r²SCAN+U (U = 2.4 eV on Ni and 2.5 eV on Fe)", "starting_structure": "a measured one from the Crystallography Open Database"}, "values": {"sites": {"Ni1": {"Vzz_1e21_V_per_m2": -5.88, "asymmetry": 0.05, "isotope": "61Ni", "quadrupole_coupling_size_MHz": 23.0, "highest_NQR_line_MHz": 11.5}, "Ni2": {"Vzz_1e21_V_per_m2": -0.27, "asymmetry": 0.81, "isotope": "61Ni", "quadrupole_coupling_size_MHz": 1.04, "highest_NQR_line_MHz": 0.576}, "Ni3": {"Vzz_1e21_V_per_m2": -7.15, "asymmetry": 0.02, "isotope": "61Ni", "quadrupole_coupling_size_MHz": 28.0, "highest_NQR_line_MHz": 14.0}, "Fe": {"Vzz_1e21_V_per_m2": 5.43, "asymmetry": 0.77}, "B": {"Vzz_1e21_V_per_m2": 2.71, "asymmetry": 0.08, "Vzz_axis": "along c", "isotope": "11B", "quadrupole_coupling_size_MHz": 2.66, "highest_NQR_line_MHz": 1.33}, "O1": {"Vzz_1e21_V_per_m2": 1.97, "asymmetry": 0.02, "isotope": "17O", "quadrupole_coupling_size_MHz": 1.22, "highest_NQR_line_MHz": 0.366}, "O2": {"Vzz_1e21_V_per_m2": 3.53, "asymmetry": 0.77, "isotope": "17O", "quadrupole_coupling_size_MHz": 2.19, "highest_NQR_line_MHz": 0.6}, "O3": {"Vzz_1e21_V_per_m2": 5.45, "asymmetry": 0.83, "isotope": "17O", "quadrupole_coupling_size_MHz": 3.37, "highest_NQR_line_MHz": 0.917}, "O4": {"Vzz_1e21_V_per_m2": 5.1, "asymmetry": 0.64, "isotope": "17O", "quadrupole_coupling_size_MHz": 3.16, "highest_NQR_line_MHz": 0.887}, "O5": {"Vzz_1e21_V_per_m2": 5.68, "asymmetry": 0.75, "isotope": "17O", "quadrupole_coupling_size_MHz": 3.52, "highest_NQR_line_MHz": 0.97}}}, "ground_state": {"method": "r²SCAN+U", "program": "our DFT code", "energy_above_hull_meV_per_atom": 0, "magnetic_order": "ferrimagnetic"}, "notes_on_the_results": {"notes": ["By Löwdin's projections, B's p orbital along the axis of Vzz holds 0.53 electrons, and the two across it 0.64 each on average. These counts move charge from anions to cations, so they compare only between sites with like neighbours, and to about 0.03 electron. In our tests an imbalance of under 0.2 electron followed the gradient poorly.", "The gradient at Ni1, Ni2 and Ni3 is less sure than the known error says. In our repeats of gradients over 0.3 × 10²¹ V/m² that passed our other checks, our DFT code's and VASP's sizes differed by over a quarter at 17 of 48 sites of Ni and 12 of 44 of Ir, against 4% of all others.", "Where the asymmetry is near 1, Vzz's sign and axis say little."]}, "run_times": {"this_property": ["Our DFT code, r²SCAN+U single point with electric field gradients (36 atoms, 108 k-points, spin-polarised): 55 s on 16 vCPUs (AMD EPYC).", "Our DFT code, r²SCAN+U single point (36 atoms, 108 k-points, spin-polarised): 59 s on 16 vCPUs (AMD EPYC).", "Together these used 30 vCPU-minutes."]}}